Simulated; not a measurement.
{"formula": "Ge0.933Ru0.067Te", "space_group": "R3m", "property": "random alloy", "of": {"alloy": "Ge1-xRuxTe", "x": 0.067}, "method": {"name": "r²SCAN+rVV10 on a special quasirandom cell of 60 atoms, at 0 K and without the entropy of mixing; the gap is HSE06's without spin–orbit coupling, from that cell's highest filled level to its lowest empty one", "program": "Our DFT code, and icet 4.0 for the arrangement", "known_error": "In our tests on 13 compounds of Ru, Rh or Os without moments, to which it gave under 2.3 eV, HSE06's gap was always wider than the measured one, by 0.35 eV on average."}, "notes": ["The gap is that of one small arrangement, whose outermost levels may lie on a few atoms, so it can differ in a larger cell.", "In our tests two codes' mixing energies differed by up to 1.3 meV per atom, which here would be 0.04 eV in the interaction parameter.", "Spin–orbit coupling is left out, which may narrow the gap.", "The cell holds only 2 Ru atoms, so it is a rough stand-in for a random alloy.", "The distances are means over each shared site's 6 nearest atoms.", "The formation energy is relative to diamond Ge, hcp Ru and trigonal Te."], "caution": "Some of these results are doubtful; see the notes after them.", "structure": {"cell": {"a": 4.132, "c": 10.68}, "sites": [[{"Ge": 0.933, "Ru": 0.067}, "3a", 0, 0, 0], ["Te", "3a", 0, 0, 0.4714]], "relaxed_in": "r²SCAN+rVV10", "starting_structure": "one between the relaxed GeTe and RuTe, both begun in the structure of GeTe, which is a calculated one from the Materials Project"}, "values": {"band_gap_eV": 0.55, "mixing_energy_meV_per_atom": 5.9, "interaction_parameter_eV_per_shared_site": 0.188, "formation_energy_eV_per_atom": -0.013, "density_g_per_cm3": 6.38, "volume_Å3_per_atom": 26.32, "volume_above_vegards_law_percent": -1.3, "mean_nearest_neighbour_distances_Å": {"Ge–Te": 3.01, "Ru–Te": 2.75}}, "ground_state": {"method": "r²SCAN+rVV10", "program": "our DFT code", "energy_above_hull_meV_per_atom": 88}, "repeats": [{"of": "a random alloy's supercell", "report": ["VASP and our DFT code each calculated the alloy's cell and its end members' again in r²SCAN+rVV10, with the atoms held. The cell had fewer k-points than for its values, whose error the two codes share.", "VASP's mixing energy is 0.1 meV per atom lower, and its forces on the cell differ by up to 0.02 eV/Å."], "run_times": {"this_calculation": ["Our DFT code, r²SCAN+rVV10 single point (60 atoms, 36 k-points): 3.5 min on 16 vCPUs (Intel Xeon).", "Our DFT code, r²SCAN+rVV10 single point (2 atoms, 5,400 k-points): 24 s on 4 vCPUs (Intel Xeon).", "Our DFT code, r²SCAN+rVV10 single point (2 atoms, 9×9×9 k-mesh): 7 s on 4 vCPUs (AMD EPYC)."]}}], "notes_on_the_results": {"notes": ["Those differ slightly, which adds to the error of any difference between the runs, and can by itself fail a check.", "RuTe keeps this space group, but differs much from GeTe in its atoms' places or its cell's shape, and the mixing energy and Vegard's law are taken from that form.", "By a learned potential, RuTe would distort in this structure and gain 161 meV per atom. Its energy and volume leave that out, while the alloy's cell was free to distort, so the mixing energy may be too low, and the departure from Vegard's law may be the distortion's.", "Among measured and predicted phases the hull is of GeTe (R-3m), RuTe2 (Pnnm) and Ge, and lies 82 meV per atom below those end members.", "Neither end member was found to have moments, and the cell was calculated without spin. Another cell, which was started with parallel spins on Ru, gave a mixing energy of 5.9 meV per atom, at x = 0.0667.", "The structure is the supercell's average, in GeTe's symmetry, and the atoms lie up to 0.36 Å from its sites. A learned potential took the relaxation's first steps, and DFT finished it."]}, "run_times": {"this_property": ["Our DFT code, r²SCAN+rVV10 single point, 2 runs (2 atoms): 4 s (196 k-points, spin-polarised) and 5 s (6×6×6 k-mesh) on 4 vCPUs (Intel Xeon).", "Our DFT code, r²SCAN+rVV10 relaxation, 2 runs (2 atoms): 7 s (7×7×7 k-mesh, 8 steps) and 7 s (9×9×9 k-mesh, 6 steps) on 4 vCPUs (Intel Xeon 6975P-C).", "Our DFT code, r²SCAN+rVV10 single point with band energies, 3 runs (2 atoms, 432 k-points): from 7 s (bands at 11 k-points) to 11 s (bands at 249 k-points) on 4 vCPUs, summing to 26 s.", "Our DFT code, r²SCAN+rVV10+SOC single point with band energies (2 atoms, 6×6×6 k-mesh, bands at 10 k-points): 8 s on 4 vCPUs (Intel Xeon Platinum 8259CL).", "The learned potential PET-MAD, first guess at the structure, which DFT may not use (2 atoms): 12 s on 4 vCPUs (AMD EPYC).", "Our DFT code, r²SCAN+rVV10 single point, 12 runs: from 5 s (2 atoms, 245 k-points, spin-polarised) to 13 s (2 atoms, 1,600 k-points, spin-polarised, light settings) on 4 vCPUs (Intel Xeon), summing to 1.8 min.", "Our DFT code, r²SCAN+rVV10 single point, 6 runs: from 4 s (4 atoms, 800 k-points, spin-polarised, light settings) to 5.3 min (60 atoms, 64 k-points) on 16 vCPUs, summing to 11 min.", "Our DFT code, r²SCAN+rVV10 relaxation, 6 runs: from 7 s (2 atoms, 2,560 k-points, spin-polarised, 2 steps) to 6.8 min (60 atoms, 36 k-points, 6 steps) on 16 vCPUs (Intel Xeon), summing to 8.5 min.", "Our DFT code, r²SCAN+rVV10 relaxation, 4 runs (2 atoms): from 6 s (800 k-points, 2 steps) to 36 s (8×8×8 k-mesh, spin-polarised, 19 steps) on 4 vCPUs (Intel Xeon), summing to 90 s.", "Our DFT code, r²SCAN+rVV10 single point with band energies (2 atoms, 11×11×11 k-mesh, bands at 512 k-points): 10 s on 4 vCPUs (Intel Xeon).", "Our DFT code, r²SCAN+rVV10 single point with band energies, 4 runs (60 atoms, 3×3×3 k-mesh): from 3.4 min (bands at 23 k-points) to 15 min (bands at 76 k-points) on 16 vCPUs, summing to 29 min.", "The learned potential PET-OMat, relaxations of the shaken end members, with the choice of their supercell (60 atoms): 69 s on 4 vCPUs (Intel Xeon).", "icet and the learned potential PET-OMat, search for a special quasirandom structure, and its relaxation to start DFT from (60 atoms): 29 s on 4 vCPUs (Intel Xeon).", "Our DFT code, r²SCAN+rVV10 relaxation, 2 runs (60 atoms, 36 k-points, spin-polarised, 6 steps): 5.3 to 5.5 h each on 16 vCPUs (Intel Xeon).", "Our DFT code, HSE06 single point with band energies (60 atoms, 8 k-points, bands at 3 k-points): 11 min on 32 vCPUs (Intel Xeon).", "Our DFT code, HSE06 single point (60 atoms, 8 k-points): 3.3 min on 32 vCPUs (Intel Xeon).", "Together these used 193 vCPU-hours.", "Of these, the runs added for a random alloy's supercell (methods run: r²SCAN+rVV10, a learned potential, HSE06) used 193 vCPU-hours.", "A calculation may also rest on runs that weren't added for it.", "Its runs, timed or not, include those on its pure end members."]}}